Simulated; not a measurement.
{"material": "amorphous Nb₅₀La₃₅Hf₁₅ oxide", "nominal_atomic_percent": {"Hf": 4.88, "La": 11.38, "Nb": 16.26, "O": 67.48}, "how_its_cells_were_made": "The learned potential PET-MAD-S 1.6 cooled 6 melts of about 102 atoms (starting temperature 3800 to 4300 K) at 83 to 94 K/ps, with its pressure corrected to DFT's, to 45% of their starting temperature, and then to 300 K in a few ps. VASP, in r²SCAN+rVV10 without spin, then relaxed each glass's atoms and volume at 0 K. Springs kept the hot anions from pairing. So fast a quench leaves more disorder than a real glass has, and the composition may really crystallise or unmix.", "cell": "Number 6 of 6. One cell's values scatter about the glass's.", "atoms_in_the_cell": {"Hf": 5, "La": 11, "Nb": 17, "O": 69}, "structure": {"method": "A learned potential's quench, last relaxed in r²SCAN+rVV10 by our DFT code.", "cubic_cell_side_angstrom": 11.303, "positions_angstrom": {"Hf": [[3.61, 7.13, 3.46], [0.45, 10.14, 8.51], [1.93, 4.79, 1.34], [1.25, 1.2, 10.89], [4.61, 0.4, 10.27]], "La": [[2.94, 7.98, 10.5], [8.37, 5.1, 6.43], [1.57, 9.99, 2.41], [9.12, 0.64, 6.18], [8.6, 9.58, 2.86], [8.11, 5.55, 2.99], [0.66, 4.54, 4.56], [9.15, 5.84, 10.56], [4.92, 3.86, 5.2], [3.41, 3.75, 9.55], [6.52, 9.08, 10.07]], "Nb": [[10.72, 3.51, 0.73], [7.14, 8.5, 5.75], [1.03, 8.73, 5.51], [7.23, 2.86, 8.51], [10.64, 9.04, 0.2], [6.48, 2.31, 0.34], [1.93, 1.23, 5.77], [0.48, 6.38, 7.6], [9.24, 0.81, 10.01], [3.93, 9.87, 7.37], [5.08, 9.51, 2.02], [7.02, 1.2, 3.65], [4.48, 6.87, 7.02], [3.51, 1.6, 2.45], [11.07, 2.98, 8.08], [5.39, 5.78, 0.67], [9.23, 8.37, 8.06]], "O": [[7.0, 1.46, 5.45], [5.15, 10.68, 8.64], [2.02, 0.83, 3.98], [10.5, 3.67, 9.7], [3.5, 8.28, 1.68], [0.02, 4.59, 6.95], [4.51, 1.73, 0.81], [9.0, 10.45, 10.67], [9.07, 2.9, 7.37], [6.45, 10.86, 3.02], [0.14, 8.32, 7.32], [7.7, 4.55, 9.04], [1.0, 8.36, 0.66], [10.58, 10.26, 1.63], [9.81, 10.21, 7.74], [8.12, 2.39, 10.61], [2.47, 9.76, 8.73], [8.02, 0.93, 8.57], [8.3, 7.74, 9.62], [4.12, 5.24, 7.78], [0.12, 1.8, 6.21], [2.4, 8.66, 4.19], [11.09, 9.19, 4.27], [7.21, 6.0, 0.78], [2.88, 3.37, 2.51], [6.31, 6.69, 6.58], [5.16, 7.25, 10.88], [1.57, 2.89, 8.35], [1.54, 3.21, 11.26], [10.51, 1.63, 0.13], [3.88, 10.91, 2.56], [1.74, 6.28, 8.88], [7.48, 9.1, 7.7], [6.98, 4.52, 4.6], [2.6, 2.94, 5.62], [6.28, 3.44, 7.09], [1.96, 5.97, 2.96], [3.28, 5.48, 0.06], [7.7, 7.66, 4.09], [3.98, 6.14, 5.2], [2.96, 8.25, 6.67], [10.87, 1.01, 8.85], [0.27, 3.54, 2.36], [4.61, 8.09, 8.53], [10.03, 6.37, 8.33], [8.86, 7.52, 6.39], [9.49, 7.82, 0.98], [0.63, 10.63, 10.5], [5.59, 2.23, 9.51], [3.42, 0.26, 6.59], [4.91, 5.78, 2.48], [5.55, 4.0, 11.25], [8.82, 0.76, 3.65], [6.73, 9.09, 1.21], [0.13, 5.3, 0.4], [5.19, 8.44, 3.54], [2.92, 1.28, 9.82], [1.07, 10.49, 6.42], [0.96, 6.69, 5.7], [6.48, 0.46, 11.22], [8.05, 10.0, 5.21], [4.93, 1.93, 3.65], [7.05, 2.51, 2.1], [10.77, 8.62, 9.57], [1.95, 0.8, 1.33], [5.31, 9.16, 6.17], [9.08, 4.17, 1.11], [4.39, 9.98, 11.25], [9.79, 5.03, 4.52]]}}, "density": {"method": "The volume that VASP's r²SCAN+rVV10 gave after the learned potential's quench.", "known_error": "It was 4% from the measured density (root mean square) in 45 oxide glasses and dense films.", "g_per_cm3": 5.87}, "thermal_conductivity": {"method": "Calculated by the harmonic theory of Allen and Feldman, in r²SCAN+rVV10 without spin, by our plane-wave PAW DFT code. That relaxed the cell's atoms again at its volume, to 0.003 eV/Å, and found its force constants by perturbation theory, at 500 eV and Γ. They were interpolated to 4×4×4 wavevectors, with the long-ranged forces of the Born charges. A mode's diffusivity sums its couplings to the others by the heat flux, and we gave that sum's delta function a Gaussian's standard deviation of 0.99 meV, which is four spacings of the lower half of the modes. The modes have Bose–Einstein statistics, and the structure is frozen at every temperature. Anharmonicity, the long free paths of sound waves, any electrons' heat and a film's interfaces are left out.", "known_error": "It usually reads low, and it failed its check on films. For about 55 bulk oxide glasses at room temperature, it gave a median 0.8 of the measured value, and 0.65 to 1.1 for eight in ten. About a quarter of those were measured as diffusivities, which we multiplied by our own heat capacities. For 19 oxide and nitride films the median was 0.8 too, but that range was 0.5 to 1.6, and it predicted the changes between one laboratory's films no better than assuming none. In–Zn and In–Ga–Zn oxides read 0.45 to 0.75, and no oxide of Hf or Zr could be checked. Other temperatures are nearly unchecked, and the cold values can be much lower still, as Si₃N₄'s was at 100 K.", "at_300_k_w_per_m_k": 0.713, "along_x_y_and_z_at_300_k_w_per_m_k": [0.735, 0.691, 0.714], "by_temperature_w_per_m_k": {"100 K": 0.375, "150 K": 0.504, "200 K": 0.597, "250 K": 0.664, "300 K": 0.713, "400 K": 0.776, "500 K": 0.811, "600 K": 0.832}}, "dielectric_response": {"method": "Perturbation theory in r²SCAN+rVV10 by our DFT code, on a shifted 2×2×2 mesh, with the ions' part from the harmonic modes at Γ. One soft mode can dominate that part in a cell.", "known_error": "These weren't themselves checked against measurements. In 356 oxide cells both constants were a median 2% above those of a method in VASP, whose static constant erred by about 25% against measured oxides. That one was 1.6 to 1.8 times too high for five of nine films with much La or Zr, and only 0.4 to 0.6 of the four highest measured constants, those of Nb₂O₅, SrTa₂O₆, LaLuO₃ and a bismuth borate.", "electronic_dielectric_constant": 4.43, "static_dielectric_constant": 24.5, "mean_born_charges_e": {"Hf": 5.13, "La": 4.47, "Nb": 5.65, "O": -2.48}}, "run_times": ["r²SCAN+rVV10 relaxation, perturbation theory with a field and Allen–Feldman sums in our DFT code (102 atoms): 666 s on 16 vCPUs (AMD EPYC)."]}